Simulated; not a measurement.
{"formula": "La12InSn3", "space_group": "P4/mmm", "property": "magnetic moments under pressure", "method": {"name": "r²SCAN, from cells of slightly less and more volume with the shape and atoms relaxed, at 0 K", "program": "dft", "known_error": "In our tests of r²SCAN on three strongly magnetic metals, the net moment's fall with pressure was within 12% of the measured one in two of them, but three times too small in YFe₂, and in 29 crystals whose d ln m/d ln V was 1 or more, another meta-GGA found no magnetic order in half, and typically differed by a factor of two in the rest."}, "notes": ["The values leave out spin–orbit coupling."], "caution": "The crystal's structure or ground state is in some doubt; see the notes after the results.", "values": {"log_moment_slope_with_log_volume": 8.08, "hydrostatic_bulk_modulus_GPa": 41.3}, "structure": {"cell": {"a": 5.063, "c": 20.197}, "sites": [["La", "1a", 0, 0, 0], ["La", "1b", 0, 0, 0.5], ["La", "2g", 0, 0, 0.2507], ["La", "4i", 0, 0.5, 0.1265], ["La", "4i", 0, 0.5, 0.3755], ["In", "1c", 0.5, 0.5, 0], ["Sn", "1d", 0.5, 0.5, 0.5], ["Sn", "2h", 0.5, 0.5, 0.2505]], "relaxed_in": "r²SCAN", "starting_structure": "a calculated one from the Alexandria database"}, "ground_state": {"method": "r²SCAN", "program": "dft", "energy_above_hull_meV_per_atom": 0, "magnetic_order": "ferromagnetic", "kind_of_order_is_decided_in_this_method": false}, "notes_on_the_results": {"notes": ["With 2% less and more volume (steps of 0.02 in ln V), and the shape and atoms relaxed, in the same magnetic order, the pressure changes by +0.87 and −0.79 GPa, which is a bulk modulus of 41.3 GPa. Each 1% of volume changes a by 0.33% and c by 0.33%.", "The integral of the spin density's size, which is 0.22 μB per atom, changes by −14.05% when squeezed and by +18.26% when stretched, so d ln m/d ln V is 8.08. The net moment changes by −0.443 and +0.577 μB per formula unit.", "The remaining notes are on the crystal's structure and ground state.", "The magnetic order is undecided, since the lowest states are too close to rank with confidence. DFT often gives a metal weak moments that the real one lacks, so this one's may not be real."]}, "run_times": {"this_property": ["r²SCAN relaxation in a fixed cell, 5 runs (16 atoms, 196 k-points, spin-polarised): from 1.7 min (2 steps) to 3.0 min (3 steps) on 16 vCPUs (AMD EPYC), summing to 11 min."]}}